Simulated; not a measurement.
{"step": "WBr5* + Al* → WBr4* + AlBr*", "face": "W(110)", "about": "Part of a network of reactions for the thermal atomic layer deposition of W on itself. The slab was cut from the crystal at rev-vdW-DF2's lattice (a = 3.172 Å), and is 6.7 Å thick, with its lowest 50% of atoms held. In rev-vdW-DF2's tests of this slab with Cl, CO and an adatom, a finer k-mesh than the energies' moved an energy of adsorption by up to 0.04 eV (2.1%), a wider cell (where the site was the same) by 0.010 eV (0.5%), and more held layers by 0.02 eV (0.8%), where the percentages are of those energies' mean size.", "method": "Plane-wave PAW DFT in our DFT code. rev-vdW-DF2 made the structures and vibrations, from starts that learned potentials proposed, and r²SCAN+rVV10, optB88-vdW and RPBE are single points on those structures. optB88-vdW is close kin to rev-vdW-DF2, so their agreement shows little, and RPBE has no dispersion, so it binds large fragments too weakly. A star marks what is adsorbed. Each fragment is alone in its cell on a clean face, where a film that grows is crowded and rough. Energies are electronic, with no zero-point energy unless they say so. The slab is W64, with its lowest 32 atoms held, in a cell of 1.14 nm² by 25 Å, with a dipole correction. Its k-mesh is 3×3 for structures and 3×3 for energies, which are extrapolated from a Gaussian smearing of 0.2 eV. Each energy had a search for lower electronic states. rev-vdW-DF2's also tested for a magnet, and the other methods have spin only where it found one. Wavenumbers are with the slab held still, so by the reduced mass the stretch of a bond to one of its atoms is too low, by up to about half where that atom is much the lighter. Reactants and products are each at their lowest found, and apart, from runs that aren't among those timed here. For a metal complex that any cycle doses, a whole silane, H2, O2, O3 and N2O, that is only among the forms in which it lands from the gas. Atoms count as bonded within 1.22 times the sum of their covalent radii plus 0.1 Å, and hollows of different stacking aren't told apart.", "search": "The learned potential PET-MAD began 36 scans and 80 guesses with the bonds half made, and refined the lowest, which it also tried at 24 other places. Another learned potential climbed from 32 copies of the lowest tops. DFT tried 2 of the lowest paths, and a lower one may exist. Moves between sites and conformers are taken to be faster than the step. One calculator jumped between all these structures, which is the likely cause of any warning on its trajectory's energy.", "known_errors": ["Against 15 barriers of small molecules on Ru, Rh, Ir and NiAl, derived from measurements (three are those of functionals that match molecular beams, one of them RPBE), the mean absolute error was 0.41 eV (46% of the mean size) in rev-vdW-DF2, 0.50 (55%) in r²SCAN+rVV10, 0.35 (39%) in optB88-vdW and 0.16 (18%) in RPBE. On average rev-vdW-DF2 put the 7 from the gas 0.56 eV (77%) too low, the 5 splittings on the surface 0.29 eV (31%) too low and the 3 recombinations 0.28 eV (22%) too high. In rev-vdW-DF2, 29 differences between them of over 0.2 eV (0.87 on average) were 58% off, and 86% had the right sign. So rev-vdW-DF2 missed our pass mark (0.2 eV and 25%, with differences under 50% off and 85% right in sign). RPBE met it. Trends between faces are barely tested. No measured case had a halogen, a precursor or a large ligand, or was on Mo or a silicide.", "In all 26 whole reactions that were checked against tabulated enthalpies (of metal halides, carbonyls and RuO₄), all four methods put the way from the gaseous precursor to the film too far uphill, by a mean 1.6 to 1.9 eV a molecule (47% to 57% of the mean size). Their spread doesn't show this error, and how it's shared among the steps is unknown.", "A random 162 steps were searched again on PET-MAD alone, about three times as hard and from another seed. In rev-vdW-DF2 its top was over 0.1 eV lower (about 14% of a typical barrier) in 24, and that much higher in 11. Only 10 of the lower ones were converged saddles that lead to the products, and those were at most 0.5 eV lower.", "As a test of the program alone, VASP made r²SCAN+rVV10 single points on the same structures for 1099 steps of smaller fragments without spin. Its barriers differed from our DFT code's by a mean 0.004 eV (0.6% of their mean size), and by at most 0.03."], "outcome": "The top is a saddle that was converged on DFT's forces, with a negative curvature along its mode. DFT relaxations from its two sides gave the structures before and after it. Those could stop at 0.05 eV/Å, so either may be a shelf and no true minimum.", "top_above_the_reactants_eV": {"rev-vdW-DF2": -0.18, "r²SCAN+rVV10": -0.13, "optB88-vdW": -0.16, "RPBE": -0.04, "range": "0.14 eV, 110% of their mean size (0.05 eV without RPBE)"}, "reaction_energy_eV": {"rev-vdW-DF2": -0.78, "r²SCAN+rVV10": -0.84, "optB88-vdW": -0.83, "RPBE": -1.07, "range": "0.29 eV, 33% of their mean size (0.06 eV without RPBE)", "signs": "agree"}, "rates": {"about": "By transition-state theory, at kT/h over the highest in free energy of the top and the two sides, with no tunnelling, diffusion or count of equivalent paths. Where two fragments meet, a constant is per site, and is to be multiplied by both coverages. The adsorbate's atoms vibrate harmonically on a rigid slab, with imaginary modes and those under 50 cm⁻¹ raised to that, which understates the entropy of what is loosely bound.", "°C": [200, 300, 400], "forward": "In every method its free energy only falls, so it's at the theory's ceiling of kT/h, about 1e13 per s.", "backward": {"rev-vdW-DF2_zero_point_change_to_the_top_eV": -0.02, "rev-vdW-DF2_prefactor_over_the_top_at_300_°C_per_s": "2.3e+12", "log10_rate_constant_per_s": {"rev-vdW-DF2": [4.2, 5.7, 6.8], "r²SCAN+rVV10": [3.5, 5.1, 6.3], "optB88-vdW": [3.6, 5.2, 6.4], "RPBE": [1.1, 3.2, 4.6], "range": [3.1, 2.5, 2.2], "range_without_RPBE": [0.7, 0.6, 0.5]}}}, "in_rev-vdW-DF2": {"apart": {"WBr5*": "W to 4 W; Br to 3 W (×2); Br to 2 W; Br to 1 W", "Al*": "Al to 4 W", "AlBr*": "Al to 4 W", "WBr4*": "W to 4 W; Br to 1 W (×2); Br to 3 W (×2)"}, "along_the_path": {"before": {"eV_against_the_top_on_the_structures_mesh": 0.0, "parting_W1–Br5_Å": 2.68, "forming_Br5–Al7_Å": 3.19, "bonded": "W to 3 W; Br to 3 W (×3); Br to 2 W; Al to 4 W"}, "top": {"eV_against_the_top_on_the_structures_mesh": 0.0, "parting_W1–Br5_Å": 2.71, "forming_Br5–Al7_Å": 3.1, "bonded": "W to 3 W; Br to 3 W (×3); Br to 2 W; Al to 4 W"}, "after": {"eV_against_the_top_on_the_structures_mesh": -0.88, "parting_W1–Br5_Å": 3.83, "forming_Br5–Al7_Å": 2.34, "bonded": "W to 4 W; Br to 3 W (×3); Br to 1 W; Al to 4 W"}}, "at_the_top": {"bonds_to_the_slab_Å": {"W1–W(s)": [2.62, 2.64, 2.67], "Br3–W(s)": [2.72, 2.73, 2.91], "Br4–W(s)": [2.67, 2.72, 3.0], "Br5–W(s)": [2.76, 2.9], "Br6–W(s)": [2.77, 2.81, 2.92], "Al7–W(s)": [2.54, 2.71, 2.9, 3.1]}, "own_bonds_Å": {"W1–Br2": 2.54, "W1–Br3": 2.93, "W1–Br4": 3.06, "W1–Br5": 2.71, "W1–Br6": 2.67}, "bader_charge_e": -1.03, "bader_charges_e": {"W1": 0.69, "Br2": -0.53, "Br3": -0.45, "Br4": -0.46, "Br5": -0.48, "Br6": -0.45, "Al7": 0.66}, "work_function_eV": {"clean": 5.02, "with_it": 5.03}, "d_band_centre_of_the_bonded_atoms_when_clean_eV": 0.0, "largest_move_of_a_slab_atom_Å": 0.11, "wavenumbers_cm-1": "19 35 43 48 65 66 76 85 88 93 106 107 114 128 135 143 151 154 189 218 273", "structure_Å": "W1 0.00 0.00 2.07; Br2 0.36 -0.13 4.58; Br3 0.91 -2.78 2.24; Br4 3.05 0.23 2.26; Br5 -2.57 -0.74 2.51; Br6 -0.86 2.52 2.31; Al7 -5.19 -2.33 2.07; W(s) 1.39 -0.93 0.05; W(s) 0.51 1.67 0.05; W(s) -1.38 -0.97 0.03; W(s) 2.31 -3.57 0.03; W(s) -0.49 -3.54 0.04; W(s) -6.79 -0.95 0.09; W(s) 3.23 1.69 0.04; W(s) -4.10 -0.88 0.06; W(s) -0.46 4.27 0.01; W(s) -2.26 1.69 0.01; W(s) -5.98 -3.56 0.00; W(s) -3.23 -3.54 0.00"}}, "notes": ["Past the top further bonds part, to give WBr2* + AlBr* + 2 Br*, so the path doesn't end at the equation's products, and any backward rate follows only from detailed balance.", "In rev-vdW-DF2, r²SCAN+rVV10, optB88-vdW, RPBE the top lies below the reactants or the products, so the barrier is only the rise to the higher of those."], "doubts": ["Some of these results are doubtful; see the notes after them."], "notes_on_the_results": {"doubts": ["On a rigid slab the saddle has no imaginary mode, so its lowest one is left out of the rates.", "The minimum just before the top, with the reactants side by side, lies 0.18 eV below them apart, so the barrier from there is that much higher."]}, "run_times": ["a search for a fragment's poses with the learned potential PET-MAD (70 atoms): 844 s on 16 vCPUs (Intel Xeon).", "a search for a step's saddles with the learned potential PET-MAD (71 atoms): 1,474 s on 16 vCPUs (AMD EPYC).", "rev-vdW-DF2 search for a saddle and its ends in our DFT code, with the learned potential PET-MAD choosing the steps (71 atoms): 3,256 s on 16 vCPUs (Intel Xeon).", "rev-vdW-DF2 relaxation of a slab in our DFT code (64 atoms): 78 s on 16 vCPUs (Intel Xeon).", "rev-vdW-DF2 single point on a slab in our DFT code, with a search for lower electronic states, 3 runs (64 to 71 atoms): 122 to 690 s each on 16 vCPUs (AMD EPYC, Intel Xeon).", "r²SCAN+rVV10 single point on a slab in our DFT code, with a search for lower electronic states, 2 runs (64 to 71 atoms): 151 to 169 s each on 16 vCPUs (AMD EPYC).", "optB88-vdW single point on a slab in our DFT code, with a search for lower electronic states, 2 runs (64 to 71 atoms): 45 to 95 s each on 16 vCPUs (AMD EPYC, Intel Xeon).", "RPBE single point on a slab in our DFT code, with a search for lower electronic states, 2 runs (64 to 71 atoms): 29 to 40 s each on 16 vCPUs (AMD EPYC).", "searches for saddles and their ends with a learned potential, and not DFT (71 atoms): 33 s on one shared H100.", "rev-vdW-DF2 force constants of an adsorbate by finite differences in our DFT code, 2 runs (71 atoms): 442 to 1,876 s each on 16 vCPUs (AMD EPYC, Intel Xeon)."]}